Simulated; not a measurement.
{"formula": "Sn2GeF6", "space_group": "P-1", "property": "infrared spectrum", "method": {"name": "r²SCAN, from the harmonic vibrations at Γ and the Born charges", "program": "dft", "known_error": "In our tests of r²SCAN on 200 measured infrared and Raman lines of 41 crystals, half of the frequencies were within 1.6% and nine in ten within 7%, soft ones worst, but no intensity was compared with a measurement."}, "notes": ["By symmetry, the optical modes are 27Ag, seen in Raman spectra alone; and 24Au, seen in infrared spectra alone.", "Only a few kinds of bond are examined in naming a mode's motion, so it may also stretch others.", "The lines are at their harmonic, transverse frequencies. Stability away from Γ wasn't calculated. Intensities are areas, averaged over directions and for a mole of the formula as it's written. A relative one has the largest as 100, and is null where symmetry forbids the line. Only the main shares of the kinetic energy are given.", "The values leave out spin–orbit coupling.", "The remaining notes are on the crystal's structure and ground state.", "The gap of a halide in r²SCAN is typically 25 to 35% too narrow, by our tests."], "structure": {"cell": {"a": 6.992, "b": 7.176, "c": 7.226, "alpha": 86.64, "beta": 85.49, "gamma": 62.11}, "sites": [["Sn", "2i", 0.0809, 0.0355, 0.2592], ["Sn", "2i", 0.4148, 0.3654, 0.2692], ["Ge", "2i", 0.2606, 0.2751, 0.8008], ["F", "2i", 0.1266, 0.3499, 0.2736], ["F", "2i", 0.1751, 1.0119, 0.5245], ["F", "2i", 0.2286, 0.6901, 0.2856], ["F", "2i", 0.3252, 0.442, 0.9493], ["F", "2i", 0.3317, 0.3984, 0.5909], ["F", "2i", 0.4404, 0.9372, 0.1949]], "relaxed_in": "r²SCAN", "starting_structure": "a calculated one from the Alexandria database"}, "values": {"infrared_active_lines": 24, "strongest_line_cm-1": 360, "its_intensity_km_per_mol": 619, "total_intensity_km_per_mol": 3565, "highest_polar_longitudinal_frequency_cm-1": 555, "lines": [{"frequency_cm-1": 40, "symmetry": "Ag", "relative_intensity": null, "raman_active": true, "kinetic_energy": "Sn 68%, F 23%"}, {"frequency_cm-1": 43, "symmetry": "Au", "relative_intensity": 0, "raman_active": false, "kinetic_energy": "Sn 53%, F 46%"}, {"frequency_cm-1": 46, "symmetry": "Ag", "relative_intensity": null, "raman_active": true, "kinetic_energy": "Sn 61%, Ge 22%, F 17%"}, {"frequency_cm-1": 49, "symmetry": "Ag", "relative_intensity": null, "raman_active": true, "kinetic_energy": "Sn 58%, Ge 25%, F 17%"}, {"frequency_cm-1": 55, "symmetry": "Au", "relative_intensity": 6, "raman_active": false, "kinetic_energy": "F 57%, Sn 28%"}, {"frequency_cm-1": 58, "symmetry": "Ag", "relative_intensity": null, "raman_active": true, "kinetic_energy": "F 77%, Ge 16%"}, {"frequency_cm-1": 69, "symmetry": "Ag", "relative_intensity": null, "raman_active": true, "kinetic_energy": "F 47%, Ge 31%, Sn 23%"}, {"frequency_cm-1": 77, "symmetry": "Au", "relative_intensity": 14, "raman_active": false, "kinetic_energy": "F 48%, Sn 45%"}, {"frequency_cm-1": 81, "symmetry": "Au", "relative_intensity": 8, "raman_active": false, "kinetic_energy": "F 38%, Ge 31%, Sn 31%"}, {"frequency_cm-1": 85, "symmetry": "Ag", "relative_intensity": null, "raman_active": true, "kinetic_energy": "F 71%, Sn 18%"}, {"frequency_cm-1": 86, "symmetry": "Au", "relative_intensity": 25, "raman_active": false, "kinetic_energy": "F 73%, Sn 24%"}, {"frequency_cm-1": 90, "symmetry": "Ag", "relative_intensity": null, "raman_active": true, "kinetic_energy": "Sn 43%, F 38%, Ge 19%"}, {"frequency_cm-1": 102, "symmetry": "Au", "relative_intensity": 29, "raman_active": false, "kinetic_energy": "F 46%, Sn 30%, Ge 24%"}, {"frequency_cm-1": 109, "symmetry": "Au", "relative_intensity": 5, "raman_active": false, "kinetic_energy": "F 80%"}, {"frequency_cm-1": 111, "symmetry": "Ag", "relative_intensity": null, "raman_active": true, "kinetic_energy": "F 59%, Sn 28%"}, {"frequency_cm-1": 114, "symmetry": "Ag", "relative_intensity": null, "raman_active": true, "kinetic_energy": "F 70%, Sn 25%"}, {"frequency_cm-1": 117, "symmetry": "Ag", "relative_intensity": null, "raman_active": true, "kinetic_energy": "Sn 48%, F 41%"}, {"frequency_cm-1": 126, "symmetry": "Ag", "relative_intensity": null, "raman_active": true, "kinetic_energy": "F 78%, Sn 19%"}, {"frequency_cm-1": 130, "symmetry": "Au", "relative_intensity": 2, "raman_active": false, "kinetic_energy": "F 53%, Sn 28%, Ge 19%"}, {"frequency_cm-1": 133, "symmetry": "Au", "relative_intensity": 1, "raman_active": false, "kinetic_energy": "Sn 57%, F 37%"}, {"frequency_cm-1": 136, "symmetry": "Ag", "relative_intensity": null, "raman_active": true, "kinetic_energy": "Sn 71%, F 26%"}, {"frequency_cm-1": 141, "symmetry": "Au", "relative_intensity": 30, "raman_active": false, "kinetic_energy": "F 55%, Sn 33%"}, {"frequency_cm-1": 151, "symmetry": "Ag", "relative_intensity": null, "raman_active": true, "kinetic_energy": "F 76%"}, {"frequency_cm-1": 166, "symmetry": "Au", "relative_intensity": 3, "raman_active": false, "kinetic_energy": "F 85%"}, {"frequency_cm-1": 169, "symmetry": "Au", "relative_intensity": 2, "raman_active": false, "kinetic_energy": "F 87%"}, {"frequency_cm-1": 173, "symmetry": "Au", "relative_intensity": 28, "raman_active": false, "kinetic_energy": "F 83%"}, {"frequency_cm-1": 175, "symmetry": "Ag", "relative_intensity": null, "raman_active": true, "kinetic_energy": "F 67%, Sn 19%"}, {"frequency_cm-1": 179, "symmetry": "Ag", "relative_intensity": null, "raman_active": true, "kinetic_energy": "F 81%, Sn 16%"}, {"frequency_cm-1": 190, "symmetry": "Au", "relative_intensity": 17, "raman_active": false, "kinetic_energy": "F 89%"}, {"frequency_cm-1": 192, "symmetry": "Ag", "relative_intensity": null, "raman_active": true, "kinetic_energy": "F 75%"}, {"frequency_cm-1": 211, "symmetry": "Ag", "relative_intensity": null, "raman_active": true, "kinetic_energy": "F 74%, Sn 24%"}, {"frequency_cm-1": 218, "symmetry": "Ag", "relative_intensity": null, "raman_active": true, "kinetic_energy": "F 86%"}, {"frequency_cm-1": 218, "symmetry": "Au", "relative_intensity": 22, "raman_active": false, "kinetic_energy": "F 84%"}, {"frequency_cm-1": 224, "symmetry": "Au", "relative_intensity": 4, "raman_active": false, "kinetic_energy": "F 86%"}, {"frequency_cm-1": 247, "symmetry": "Ag", "relative_intensity": null, "raman_active": true, "kinetic_energy": "F 95%"}, {"frequency_cm-1": 253, "symmetry": "Au", "relative_intensity": 4, "raman_active": false, "kinetic_energy": "F 87%"}, {"frequency_cm-1": 265, "symmetry": "Ag", "relative_intensity": null, "raman_active": true, "kinetic_energy": "F 96%"}, {"frequency_cm-1": 284, "symmetry": "Ag", "relative_intensity": null, "raman_active": true, "kinetic_energy": "F 82%, Ge 18%"}, {"frequency_cm-1": 292, "symmetry": "Au", "relative_intensity": 13, "raman_active": false, "kinetic_energy": "F 80%, Ge 19%"}, {"frequency_cm-1": 350, "symmetry": "Au", "relative_intensity": 42, "raman_active": false, "kinetic_energy": "F 84%", "motion": "stretches Ge–F"}, {"frequency_cm-1": 354, "symmetry": "Ag", "relative_intensity": null, "raman_active": true, "kinetic_energy": "F 86%"}, {"frequency_cm-1": 360, "symmetry": "Au", "relative_intensity": 100, "raman_active": false, "kinetic_energy": "F 88%"}, {"frequency_cm-1": 373, "symmetry": "Ag", "relative_intensity": null, "raman_active": true, "kinetic_energy": "F 85%", "motion": "stretches Ge–F"}, {"frequency_cm-1": 399, "symmetry": "Au", "relative_intensity": 67, "raman_active": false, "kinetic_energy": "F 77%, Ge 22%", "motion": "stretches Ge–F"}, {"frequency_cm-1": 401, "symmetry": "Ag", "relative_intensity": null, "raman_active": true, "kinetic_energy": "F 78%, Ge 19%", "motion": "stretches Ge–F"}, {"frequency_cm-1": 412, "symmetry": "Ag", "relative_intensity": null, "raman_active": true, "kinetic_energy": "F 85%"}, {"frequency_cm-1": 430, "symmetry": "Au", "relative_intensity": 24, "raman_active": false, "kinetic_energy": "F 87%"}, {"frequency_cm-1": 447, "symmetry": "Au", "relative_intensity": 70, "raman_active": false, "kinetic_energy": "F 89%"}, {"frequency_cm-1": 450, "symmetry": "Ag", "relative_intensity": null, "raman_active": true, "kinetic_energy": "F 89%"}, {"frequency_cm-1": 503, "symmetry": "Au", "relative_intensity": 58, "raman_active": false, "kinetic_energy": "F 81%, Ge 18%", "motion": "stretches Ge–F"}, {"frequency_cm-1": 509, "symmetry": "Ag", "relative_intensity": null, "raman_active": true, "kinetic_energy": "F 82%, Ge 17%", "motion": "stretches Ge–F"}]}, "ground_state": {"method": "r²SCAN", "program": "dft", "energy_above_hull_meV_per_atom": 34, "magnetic_order": "none"}, "notes_on_the_results": {"notes": ["The Born charges, as means over directions and each element's atoms, are 3.03 for Sn, 2.56 for Ge and −1.44 for F. A line's dipole needn't follow from the mean Born charges, since their principal values run from −3.28 to −0.48 for F."]}, "run_times": {"this_property": ["r²SCAN DFPT Γ-point phonons, permittivity and Born charges with their ground state (18 atoms, 36 k-points, further k-points of its own for the field's response): 30 s on 16 vCPUs (AMD EPYC)."]}}